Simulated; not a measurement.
{"formula": "CsYBe2Br8", "space_group": "R-3", "property": "spin–orbit splittings at the band edges", "method": {"name": "r²SCAN with spin–orbit coupling", "program": "dft", "known_error": "In our tests on 11 semiconductors with no atom heavier than tellurium, r²SCAN's split-off energies were typically 5% under the measured ones (in Carrier and Wei, arXiv:cond-mat/0403409), while its gaps are usually too narrow, and its spin splittings have had only one test against measurement (Sakano et al., arXiv:1205.3005)."}, "notes": ["The bands, and so the gap, were made self-consistent with spin–orbit coupling, with no atom moved.", "The crystal has an inversion, which with time reversal keeps every level twofold, so no band's spins are split.", "Coordinates of k are in the reciprocal axes of the conventional cell.", "The remaining notes are on the crystal's structure and ground state.", "The gap of a halide in r²SCAN+rVV10 is typically 25 to 35% too narrow, by our tests."], "caution": "The crystal's structure or ground state is in some doubt; see the notes after the results.", "values": {"r²SCAN_gap_without_the_coupling_eV": 3.64, "r²SCAN_gap_with_the_coupling_eV": 3.53, "valence_top_at": "Γ", "conduction_bottom_at": "zone-boundary point k = (0, 0.5, 1)", "valence_spin_splitting_meV": 0, "valence_spin_splitting_coefficient_α_eV_Å": 0, "conduction_spin_splitting_meV": 0, "conduction_spin_splitting_coefficient_α_eV_Å": 0}, "structure": {"cell": {"a": 6.561, "c": 28.658}, "sites": [["Cs", "3a", 0, 0, 0], ["Y", "3b", 0, 0, 0.5], ["Be", "6c", 0, 0, 0.2509], ["Br", "6c", 0, 0, 0.3238], ["Br", "18f", -0.0077, 0.3148, 0.2236]], "relaxed_in": "r²SCAN+rVV10", "starting_structure": "a calculated one from the Alexandria database"}, "ground_state": {"method": "r²SCAN+rVV10", "program": "dft", "energy_above_hull_meV_per_atom": 30, "magnetic_order": "none"}, "notes_on_the_results": {"notes": ["Without the coupling, neither edge is a threefold level that lies clear of the other bands, so no split-off energy is given.", "The remaining notes are on the crystal's structure and ground state.", "The crystal's relaxation moved far from the starting structure."]}, "run_times": {"this_property": ["r²SCAN single point, 2 runs (12 atoms): 11 s (32 k-points) and 22 s (108 k-points) on 4 vCPUs (Intel Xeon).", "r²SCAN single point with band energies, 2 runs (12 atoms, 32 k-points): 8 s (bands at 51 k-points) and 8 s (bands at 66 k-points) on 16 vCPUs (Intel Xeon).", "r²SCAN single point with band energies (12 atoms, 32 k-points, bands at 45 k-points): 24 s on 4 vCPUs (Intel Xeon).", "r²SCAN+SOC single point with band energies (12 atoms, 32 k-points, with a search for the band edges over many further k-points): 15 s on 16 vCPUs (Intel Xeon).", "Together these used 12 vCPU-minutes."]}}